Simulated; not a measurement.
{"formula": "LiTlZnCl4", "space_group": "P2_1/m", "property": "Bader charges", "method": {"name": "r²SCAN+rVV10, with Bader's analysis of the density", "program": "our DFT code", "known_error": "In our tests on over 100 crystals, our DFT code's and VASP's mean charges of an element differed by 0.01 e in the median, and by about 0.3 e at most, in perchlorates, where our DFT code's match a calculation with all the electrons."}, "notes": ["Sites are numbered by element in the order of the structure's list, and are given only where an element's atoms differ by 0.05 e or more.", "A Bader charge is not an oxidation state: in a salt it's usually smaller, and in an alloy it also counts how the atoms share the space.", "Our own script averages the atoms' charges, and gives any maximum of the density on a bond between two like atoms of a non-metal or metalloid to those atoms.", "The values leave out spin–orbit coupling.", "The remaining notes are on the crystal's structure and ground state.", "Without spin–orbit coupling, the gap in r²SCAN+rVV10 of a halide of Tl or Pb is typically about 10% too narrow.", "With spin–orbit coupling a gap in r²SCAN+rVV10 is usually too narrow, so it needn't be nearer the real one than the gap without."], "values": {"mean_charges_e": {"Li": 0.91, "Tl": 0.79, "Zn": 1.15, "Cl": -0.71}, "charges_of_unlike_sites_e": {"Cl1": -0.71, "Cl2": -0.67, "Cl3": -0.74}, "mean_basin_volumes_Å3": {"Li": 3.8, "Tl": 30.8, "Zn": 12.0, "Cl": 30.7}}, "structure": {"cell": {"a": 5.983, "b": 6.843, "c": 8.618, "beta": 106.41}, "sites": [["Li", "2e", 0.1375, 0.25, 0.4979], ["Tl", "2e", 0.2396, 0.25, 0.063], ["Zn", "2e", 0.7741, 0.25, 0.6813], ["Cl", "2e", 0.5031, 0.25, 0.4441], ["Cl", "2e", 0.6624, 0.25, 0.908], ["Cl", "4f", 0.0448, 0.0043, 0.7059]], "relaxed_in": "r²SCAN+rVV10", "starting_structure": "a calculated one from the Alexandria database"}, "ground_state": {"method": "r²SCAN+rVV10", "program": "our DFT code", "energy_above_hull_meV_per_atom": 34, "magnetic_order": "none"}, "run_times": {"this_property": ["Our DFT code, r²SCAN+rVV10 single point with Bader charges (14 atoms, 120 k-points): 6 s on 16 vCPUs (AMD EPYC)."]}}